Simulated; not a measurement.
{"formula": "Na2Ti6O13", "space_group": "C2/m", "property": "relaxed structure and ground state", "method": {"name": "LAK", "program": "VASP 6.6.1", "in_general": "The crystal is relaxed with density functional theory in VASP, a plane-wave PAW code, using LAK, a meta-GGA functional, with spin. DFT starts from a learned potential's guess (PET-MAD or PET-OMat) where that lies near the starting structure, and from the starting structure too where the guess goes far. A few collinear magnetic orders are tried wherever a moment survives, and the relaxation keeps the starting symmetry unless such an order lowers it. All this is at 0 K, for perfectly ordered crystals, without zero-point energy, spin–orbit coupling, a Hubbard U or long-range dispersion forces. VASP gives the energies, forces and stresses, and our own optimiser moves the atoms and the cell, with the stress corrected for the finite cutoff."}, "structure": {"cell": {"a": 15.179, "b": 3.733, "c": 9.274, "beta": 98.74}, "sites": [["Na", "4i", 0.4631, 0, 0.2767], ["Ti", "4i", 0.1141, 0, 0.095], ["Ti", "4i", 0.1645, 0, 0.4356], ["Ti", "4i", 0.2264, 0, 0.7702], ["O", "2a", 0, 0, 0], ["O", "4i", 0.0692, 0, 0.2929], ["O", "4i", 0.1256, 0, 0.6147], ["O", "4i", 0.1623, 0, 0.9129], ["O", "4i", 0.2404, 0, 0.2462], ["O", "4i", 0.2975, 0, 0.5708], ["O", "4i", 0.3556, 0, 0.8812]], "relaxed_in": "LAK", "starting_structure": "a measured one from the Crystallography Open Database", "before_relaxation": {"space_group": "C2/m", "cell": {"a": 15.11, "b": 3.744, "c": 9.169, "beta": 98.98}, "sites": [["Na", "4i", 0.4611, 0, 0.2658], ["Ti", "4i", 0.1144, 0, 0.0973], ["Ti", "4i", 0.1663, 0, 0.4364], ["Ti", "4i", 0.228, 0, 0.7709], ["O", "2a", 0, 0, 0], ["O", "4i", 0.0705, 0, 0.2924], ["O", "4i", 0.1266, 0, 0.6141], ["O", "4i", 0.1637, 0, 0.9132], ["O", "4i", 0.24, 0, 0.2447], ["O", "4i", 0.297, 0, 0.5713], ["O", "4i", 0.3567, 0, 0.883]]}}, "values": {"volume_Å3_per_atom": 12.37, "density_g_per_cm3": 3.46, "formation_energy_eV_per_atom": -3.19, "band_gap_eV": 3.51, "least_direct_gap_eV": 3.51, "magnetic_order": "none"}, "measured": ["Measured at an unlisted temperature: a = 15.110 Å, b = 3.744 Å, c = 9.169 Å and β = 98.98° (Kataoka et al., Chemistry of Materials, 2011; COD 4000748). The relaxed volume is 1.4% larger. In the measured cell, the relaxed fractional coordinates put every atom within 0.10 Å of its measured place."], "notes_on_the_results": {"notes": ["Relaxed Na₂Ti₆O₁₃: space group C2/m, 21 atoms in the primitive cell, 12.37 Å³ per atom, 3.46 g/cm³", "Neighbours: Na has 6 O (2 at 2.45, 2 at 2.59 and 2 at 3.03 Å) [4 more O at 3.29 to 3.35 Å]. Ti1 and Ti3 have 6 O at 1.76 to 2.28 Å [TiO₆ octahedron, uneven bonds, angles 76 to 104°]. Ti2 has 6 O (4 at 1.81 to 1.96 and 2 at 2.21 to 2.24 Å) [TiO₆ octahedron, uneven bonds, angles 77 to 109°]. O1 has 2 Ti at 1.82 Å (180° apart). O2 has 2 Ti at 1.81 and 2.05 Å (109° apart) and 2 Na at 2.45 Å. O3 has 2 Ti at 1.84 and 1.94 Å (110° apart) and 2 Na at 2.59 Å. O4 has 2 Ti at 1.76 and 1.94 Å (169° apart) and 2 Na at 3.03 Å. O5 and O6 have 4 Ti (2 at 1.95 to 1.96 and 2 at 2.20 to 2.28 Å, the nearest two 145 to 147° apart). O7 has 3 Ti (2 at 1.93 and 1 at 2.07 Å). The shortest Ti–Ti distance is 3.10 Å, Na–Ti 3.40 Å and Na–Na 3.73 Å.", "Formation energy: −3.190 eV per atom, from bcc Na (space group Im-3m), ω-Ti (space group P6/mmm, ferrimagnetic in LAK, unlike the real metal; LAK puts this form 16 meV per atom lower than hcp Ti) and O₂ molecules.", "Magnetism: no moments survive from a start with parallel spins.", "Band gap (LAK): 3.51 eV, direct, at a point near k = (1, 0.34, 0). The valence bands are as high at a point near k = (0.38, 0.42, −0.2), to within 0.01 eV. Here k is in the reciprocal axes of the conventional cell."]}, "run_times": {"this_calculation": ["VASP, LAK single point (21 atoms, 25 k-points, spin-polarised, light settings): 10 min on 4 vCPUs (AMD EPYC).", "VASP, LAK single point (21 atoms, 80 k-points): 5.0 min on 16 vCPUs (AMD EPYC).", "The learned potential PET-OMat, finite-difference Hessian to precondition DFT's relaxation (21 atoms): 12 s on 4 vCPUs (AMD EPYC).", "VASP, LAK relaxation (21 atoms, 25 k-points, 6 steps): 11 min on 16 vCPUs (AMD EPYC).", "VASP, LAK single point with band energies (21 atoms, 36 k-points, bands at 136 k-points): 17 min on 16 vCPUs (AMD EPYC).", "Together these used 9.4 vCPU-hours."]}}